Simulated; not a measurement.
{"material": "amorphous SiO₂/largely crystalline HfO₂ with an oxide layer of 50% Mg and 50% Sr", "family": "dipole layers between amorphous silica and largely crystalline hafnia", "design": {"dopant": "Mg", "codopant": "Sr", "share": 50}, "added_cations_1e14_per_cm2": {"Mg": 3.63, "Sr": 3.63}, "method": "Learned potentials made this structure. NEP89 quenched the two films, and PET-MAD relaxed them, and then, with every mass set to 25 u, melted the middle of the stack at 5000 K, held it at 3200 K for 4.5 ps, cooled it to 1400 K in 9 ps and then to 100 K, and relaxed it. r²SCAN at 500 eV (PAW, Γ point, dipole correction) then relaxed it for up to 12 steps, towards 0.12 eV/Å. Atoms tagged 0 stayed where the potentials put them, and those tagged 2 moved as one body. The undoped stacks' and crystalline oxides' values were calculated beforehand in the DFT code, with the same PAW files. A threshold shift is the vacuum step of a blank, which is the same stack with a layer of HfO₂, less this stack's.", "check_against_measurements": "This method missed its check: for six elements, differences between mean shifts were 0.32 V off, where 0.25 was allowed and predicting no change gives 0.44. That supports a large change's direction, and not its size. The other quantities are unchecked. Measured with Sr alone, in other stacks: the most negative of five caps of unknown dose (Kirsch et al., Applied Physics Letters, 2008), whose shifts were 0.25 to 0.6 V in size (Sivasubramani et al., VLSI Symposium 2007).", "limits": "There is no silicon channel, gate metal or fixed charge, and the layer was put at the interface by hand. The potentials have no explicit long-range electrostatics. PET-MAD's energies favour large dipoles more than r²SCAN's do, so it probably exaggerates differences between layers. The slab's free faces can set its gap. The melt's height is fixed by an assumed volume for each oxide, which the added thickness mostly repeats.", "note": "This is one small glass. Its step scatters from glass to glass by 0.6 to 1.2 V, depending on the layer, so only the mean of many is a prediction. A state's shares are as the DFT code divides it among the atoms, and another division would give other shares.", "zero_of_the_shifts": "The blank only adds HfO₂ to HfO₂, which should shift nothing, yet its vacuum step lies 0.26 ± 0.05 V from that of the stack with no layer, for an unknown cause. So the zero of these shifts is unsure by about that much, and those from the blank were mostly more negative than the measured ones.", "threshold_shift_of_all_cells_V": {"mean": -0.717, "standard_error": 0.08, "cells": 128, "mean_from_the_stack_with_no_layer": -0.452}, "r2SCAN": {"vacuum_step_hafnia_less_silica_eV": -0.036, "slab_gap_eV": 4.077, "highest_filled_state_shares": {"O": 0.95, "Si": 0.0, "Hf": 0.04, "Sr": 0.0, "Mg": 0.01}, "lowest_empty_state_shares": {"O": 0.69, "Si": 0.3, "Hf": 0.0, "Sr": 0.01, "Mg": 0.0}, "threshold_shift_V": -1.334, "largest_force_left_eV_per_angstrom": 0.062, "dopants": {"Mg": {"effective_coordination_number": 4.28, "oxygen_bond_angstrom": 2.014, "share_of_its_oxygens_on_Si": 0.2, "share_of_its_oxygens_on_Hf": 0.87}, "Sr": {"effective_coordination_number": 5.24, "oxygen_bond_angstrom": 2.514, "share_of_its_oxygens_on_Si": 0.55, "share_of_its_oxygens_on_Hf": 0.5}}, "Si_O_Si_bridges": 44, "oxygens_on_one_Si": 8, "O_O_bonds": 0}, "structure_from_the_learned_potentials": {"cell_angstrom": [10.5, 10.5, 29.0], "elements": "O O Si O O O O Si Si O O Si O O O Si O O Si Si Si O O Si O O O Si O O Si Si O O O O O Si Si O O O Si Si O O Si O O Si O O O O O O O O O Si O Si Si O O O O Si Si O O Si Hf O O O Hf Hf O O O Hf O Hf O Hf Hf O O Hf Hf O O O O Hf O O O O Hf Hf O Hf Hf O O O O O O O O O Hf Hf Hf Hf O O O O O Hf O O Hf O O O O Hf O O O Hf Hf O O O Hf O O O Sr O O O Mg Mg O Sr Mg O Sr O Sr O Mg O", "tags": "1000101110101100011011011111001100111011010100010001010111100101000010001122121211112122222221222112121221121122111212221221111111121222112212211111111111111111", "positions_angstrom": [[9.833, 10.298, 11.294], [0.514, 7.755, 8.232], [7.578, 5.099, 6.27], [5.448, 2.96, 7.625], [1.03, 3.66, 14.424], [6.96, 9.418, 6.053], [8.125, 7.268, 11.742], [4.702, 5.383, 13.697], [2.688, 0.506, 9.764], [1.35, 4.02, 5.686], [3.305, 7.348, 17.855], [0.034, 3.964, 6.67], [1.248, 1.229, 10.112], [2.913, 0.749, 13.71], [3.249, 5.728, 5.916], [6.077, 6.374, 8.524], [7.47, 6.648, 5.697], [9.462, 6.106, 9.673], [10.116, 1.037, 10.331], [3.808, 7.034, 6.68], [7.991, 2.959, 11.535], [9.343, 2.408, 10.817], [5.039, 7.69, 5.852], [7.121, 0.396, 13.227], [10.397, 8.025, 11.608], [5.368, 9.001, 9.836], [8.127, 9.067, 9.888], [5.072, 3.553, 11.277], [6.71, 7.757, 7.957], [0.316, 5.029, 7.862], [6.718, 9.453, 9.259], [1.502, 5.175, 14.104], [4.504, 6.445, 8.054], [2.979, 3.756, 7.757], [3.093, 5.337, 14.024], [0.791, 5.792, 12.767], [8.237, 4.621, 11.674], [4.164, 3.02, 8.582], [8.2, 6.009, 10.705], [7.759, 9.607, 12.455], [4.05, 3.232, 5.434], [1.512, 6.252, 10.172], [5.555, 2.891, 6.018], [8.871, 8.858, 11.42], [9.461, 0.794, 8.864], [3.743, 1.508, 8.99], [9.966, 0.881, 7.335], [3.401, 0.097, 11.192], [0.534, 10.145, 7.022], [2.902, 4.169, 6.166], [2.411, 9.718, 8.762], [6.637, 6.167, 10.032], [6.595, 4.036, 5.506], [6.53, 2.988, 10.804], [0.008, 2.388, 7.058], [5.471, 0.23, 12.894], [5.468, 4.434, 14.718], [2.408, 7.777, 12.196], [0.904, 5.833, 15.509], [0.559, 6.25, 8.873], [9.084, 4.483, 6.105], [3.983, 0.903, 12.541], [1.488, 8.949, 7.676], [4.36, 3.928, 9.879], [8.576, 0.774, 6.525], [6.12, 1.372, 5.843], [6.996, 5.216, 7.806], [7.029, 0.372, 6.779], [1.16, 6.965, 11.651], [2.605, 8.134, 6.79], [6.599, 0.377, 8.404], [6.583, 7.89, 6.333], [10.286, 3.932, 16.224], [3.132, 2.24, 19.792], [6.633, 5.619, 23.558], [1.714, 0.371, 21.752], [9.816, 3.63, 19.475], [2.825, 9.118, 22.034], [5.3, 6.87, 13.746], [9.491, 3.869, 21.554], [6.248, 6.443, 16.686], [9.621, 7.592, 19.473], [0.677, 7.011, 18.334], [6.97, 2.099, 18.243], [4.191, 2.121, 23.523], [10.106, 7.296, 16.325], [0.239, 0.367, 23.14], [4.244, 0.371, 21.558], [9.44, 2.12, 23.514], [2.828, 2.12, 22.043], [8.075, 5.618, 22.031], [9.438, 5.623, 23.51], [6.635, 9.114, 23.559], [3.477, 4.2, 17.67], [1.382, 2.119, 23.566], [5.49, 0.365, 23.143], [4.242, 3.868, 21.559], [8.364, 9.17, 19.96], [10.485, 0.668, 14.231], [6.961, 3.866, 21.752], [4.501, 7.37, 19.475], [5.488, 7.365, 23.137], [8.625, 3.582, 17.899], [5.489, 3.866, 23.144], [8.077, 2.117, 22.036], [8.725, 5.633, 19.737], [5.776, 5.771, 19.366], [1.712, 3.868, 21.753], [5.002, 4.898, 12.145], [3.047, 9.051, 19.94], [9.489, 7.367, 21.547], [6.961, 0.367, 21.749], [8.555, 7.562, 17.786], [2.836, 0.258, 17.935], [9.502, 0.35, 19.428], [0.236, 3.868, 23.142], [9.224, 1.062, 15.612], [2.825, 5.62, 22.037], [1.381, 5.621, 23.56], [9.493, 0.372, 21.552], [8.935, 5.514, 16.307], [4.239, 7.366, 21.553], [6.634, 2.115, 23.563], [4.4, 0.383, 19.268], [1.047, 8.778, 16.263], [0.691, 4.225, 18.131], [1.986, 8.904, 18.048], [8.834, 2.906, 15.314], [5.468, 9.051, 19.084], [6.111, 3.851, 17.757], [8.285, 2.076, 19.923], [0.236, 7.368, 23.134], [5.673, 0.729, 17.64], [1.708, 7.369, 21.742], [4.191, 9.116, 23.509], [8.075, 9.117, 22.029], [4.485, 3.922, 19.398], [7.458, 0.27, 14.81], [6.959, 7.368, 21.741], [1.383, 9.115, 23.559], [7.454, 5.529, 17.905], [9.44, 9.119, 23.504], [4.19, 5.621, 23.514], [5.628, 2.152, 19.718], [1.004, 9.182, 13.754], [0.6, 2.004, 16.502], [3.128, 5.57, 19.959], [0.315, 1.881, 19.422], [2.146, 5.623, 18.209], [4.94, 4.862, 16.497], [0.309, 9.369, 19.147], [7.595, 6.193, 14.24], [1.862, 2.111, 18.182], [7.68, 1.878, 12.736], [4.729, 8.202, 11.905], [4.239, 2.43, 12.083], [6.702, 9.099, 16.932], [8.523, 0.598, 17.616], [1.52, 1.778, 14.634], [9.19, 8.018, 14.837]]}, "structure_after_r2SCAN": {"cell_angstrom": [10.5, 10.5, 29.0], "elements": "O O Si O O O O Si Si O O Si O O O Si O O Si Si Si O O Si O O O Si O O Si Si O O O O O Si Si O O O Si Si O O Si O O Si O O O O O O O O O Si O Si Si O O O O Si Si O O Si Hf O O O Hf Hf O O O Hf O Hf O Hf Hf O O Hf Hf O O O O Hf O O O O Hf Hf O Hf Hf O O O O O O O O O Hf Hf Hf Hf O O O O O Hf O O Hf O O O O Hf O O O Hf Hf O O O Hf O O O Sr O O O Mg Mg O Sr Mg O Sr O Sr O Mg O", "tags": "1000101110101100011011011111001100111011010100010001010111100101000010001122121211112122222221222112121221121122111212221221111111121222112212211111111111111111", "positions_angstrom": [[9.836, 10.401, 11.305], [0.514, 7.755, 8.232], [7.578, 5.099, 6.27], [5.448, 2.96, 7.625], [1.366, 3.932, 14.339], [6.96, 9.418, 6.053], [8.223, 7.334, 11.703], [4.989, 5.534, 13.546], [2.717, 0.503, 9.767], [1.35, 4.02, 5.686], [3.735, 7.787, 17.64], [0.034, 3.964, 6.67], [1.284, 1.232, 10.096], [3.086, 0.923, 13.684], [3.249, 5.728, 5.916], [6.077, 6.374, 8.524], [7.47, 6.648, 5.697], [9.488, 6.137, 9.626], [10.156, 1.097, 10.304], [3.808, 7.034, 6.68], [8.106, 3.058, 11.442], [9.461, 2.519, 10.727], [5.039, 7.69, 5.852], [7.261, 0.515, 13.164], [10.462, 8.13, 11.412], [5.379, 8.993, 9.824], [8.156, 9.102, 9.847], [5.242, 3.643, 11.178], [6.71, 7.757, 7.957], [0.316, 5.029, 7.862], [6.726, 9.453, 9.253], [1.797, 5.442, 13.975], [4.504, 6.445, 8.054], [2.979, 3.756, 7.757], [3.363, 5.602, 13.726], [0.936, 6.003, 12.706], [8.329, 4.698, 11.628], [4.164, 3.02, 8.582], [8.246, 6.074, 10.674], [7.794, 9.665, 12.409], [4.05, 3.232, 5.434], [1.568, 6.281, 10.119], [5.555, 2.891, 6.018], [8.921, 8.921, 11.369], [9.461, 0.794, 8.864], [3.743, 1.508, 8.99], [9.966, 0.881, 7.335], [3.476, 0.197, 11.2], [0.534, 10.145, 7.022], [2.902, 4.169, 6.166], [2.411, 9.718, 8.762], [6.696, 6.211, 10.009], [6.595, 4.036, 5.506], [6.673, 3.054, 10.653], [0.008, 2.388, 7.058], [5.605, 0.376, 12.863], [5.685, 4.597, 14.617], [2.478, 8.007, 12.007], [1.3, 6.151, 15.38], [0.559, 6.25, 8.873], [9.084, 4.483, 6.105], [4.127, 1.053, 12.5], [1.488, 8.949, 7.676], [4.432, 3.982, 9.825], [8.576, 0.774, 6.525], [6.12, 1.372, 5.843], [6.996, 5.216, 7.806], [7.029, 0.372, 6.779], [1.253, 7.122, 11.538], [2.605, 8.134, 6.79], [6.599, 0.377, 8.404], [6.583, 7.89, 6.333], [10.616, 4.282, 16.107], [3.553, 2.679, 19.606], [7.09, 6.065, 23.379], [2.171, 0.817, 21.573], [10.232, 4.052, 19.316], [3.282, 9.564, 21.854], [5.604, 7.009, 13.599], [9.948, 4.315, 21.374], [6.699, 6.803, 16.449], [10.048, 8.035, 19.286], [1.101, 7.432, 18.146], [7.36, 2.518, 18.102], [4.648, 2.567, 23.343], [10.515, 7.66, 16.139], [0.696, 0.813, 22.96], [4.701, 0.818, 21.379], [9.897, 2.566, 23.334], [3.285, 2.566, 21.863], [8.532, 6.064, 21.851], [9.895, 6.069, 23.33], [7.092, 9.56, 23.379], [3.885, 4.628, 17.512], [1.839, 2.565, 23.387], [5.947, 0.811, 22.964], [4.699, 4.314, 21.379], [8.808, 9.608, 19.777], [10.684, 1.049, 14.054], [7.418, 4.312, 21.572], [4.893, 7.814, 19.301], [5.946, 7.812, 22.957], [9.03, 3.995, 17.74], [5.946, 4.313, 22.964], [8.534, 2.564, 21.856], [9.163, 6.068, 19.55], [6.208, 6.253, 19.164], [2.169, 4.315, 21.573], [5.292, 4.984, 12.026], [3.454, 9.489, 19.736], [9.946, 7.813, 21.368], [7.418, 0.813, 21.569], [8.98, 7.984, 17.592], [3.23, 0.691, 17.736], [9.926, 0.784, 19.25], [0.694, 4.314, 22.962], [9.444, 1.468, 15.438], [3.282, 6.066, 21.857], [1.838, 6.067, 23.381], [9.95, 0.818, 21.372], [9.334, 5.899, 16.159], [4.696, 7.812, 21.373], [7.091, 2.561, 23.383], [4.797, 0.811, 19.092], [1.432, 9.16, 16.046], [1.105, 4.617, 17.947], [2.394, 9.33, 17.818], [9.098, 3.316, 15.156], [5.889, 9.487, 18.947], [6.517, 4.278, 17.634], [8.714, 2.511, 19.746], [0.693, 7.814, 22.954], [6.055, 1.161, 17.485], [2.165, 7.815, 21.562], [4.648, 9.562, 23.329], [8.532, 9.563, 21.849], [4.896, 4.347, 19.229], [7.694, 0.484, 14.724], [7.416, 7.814, 21.562], [1.84, 9.561, 23.379], [7.866, 5.942, 17.759], [9.898, 9.565, 23.324], [4.647, 6.067, 23.334], [6.048, 2.572, 19.577], [1.104, 9.52, 13.502], [0.823, 2.315, 16.386], [3.561, 6.019, 19.77], [0.736, 2.315, 19.286], [2.559, 6.046, 18.012], [5.342, 5.276, 16.359], [0.719, 9.811, 18.904], [7.913, 6.451, 14.163], [2.249, 2.516, 18.033], [7.8, 1.982, 12.632], [4.796, 8.433, 11.981], [4.395, 2.554, 12.006], [7.088, 9.496, 16.828], [8.882, 1.009, 17.455], [1.766, 2.036, 14.582], [9.635, 8.29, 14.577]]}, "run_times": ["melt and quench of 2 cells with the learned potential PET-MAD, 64 runs (160 atoms): 1,977 to 6,755 s each on 4 vCPUs (AMD EPYC, Intel Xeon).", "r²SCAN relaxation, 128 runs (160 atoms): 87 to 1,146 s each on 16 vCPUs (AMD EPYC, Intel Xeon).", "HSE06 single point, 4 runs (160 atoms): 406 to 487 s each on 16 vCPUs (AMD EPYC)."]}